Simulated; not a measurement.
{"formula": "LaMn4P12", "space_group": "Im-3", "property": "electric field gradients and quadrupole couplings", "method": {"name": "r²SCAN", "program": "dft", "known_error": "In our tests on 74 crystals, none a known magnet or with a U, 83 quadrupole couplings lay typically 10% from the measured ones, but small ones can be far off, and in four salts with nearly degenerate d orbitals Fe's Mössbauer splittings were mostly 1.6 to 3 times too large."}, "notes": ["The gradients are for atoms at rest. Vzz is the tensor's principal value of largest size. A coupling is the size of eQVzz/h, for the isotope's tabulated quadrupole moment Q (Stone, IAEA, INDC(NDS)-0833, 2021).", "The gradients are those of the magnetic state, whose order, uneven filling of the orbitals or slight distortion can give a site a gradient or an asymmetry that the structure's symmetry forbids. Where it makes a site's atoms differ, the largest is given. An NQR line leaves out the hyperfine field of that order, which would split it.", "The remaining notes are on the crystal's structure and ground state.", "r²SCAN can give a metal moments that are too large, or that the real one lacks, and can choose the wrong order."], "caution": "Some of these results are doubtful; see the notes after them.", "structure": {"cell": {"a": 7.973}, "sites": [["La", "2a", 0, 0, 0], ["Mn", "8c", 0.25, 0.25, 0.25], ["P", "24g", 0, 0.146, 0.3547]], "relaxed_in": "r²SCAN", "starting_structure": "a calculated one from the Alexandria database"}, "values": {"sites": {"La": {"Vzz_1e21_V_per_m2": 0.0}, "Mn": {"Vzz_1e21_V_per_m2": -2.44, "asymmetry": 0.0, "Vzz_axis": "along ⟨111⟩", "isotope": "55Mn", "quadrupole_coupling_size_MHz": 19.5, "highest_NQR_line_MHz": 5.84}, "P": {"Vzz_1e21_V_per_m2": -6.6, "asymmetry": 0.62}}}, "ground_state": {"method": "r²SCAN", "program": "dft", "energy_above_hull_meV_per_atom": 63, "magnetic_order": "ferromagnetic"}, "notes_on_the_results": {"notes": ["Among the atoms of Mn, Vzz lies along 4 different directions.", "By Löwdin's projections, Mn's d orbitals hold 5.92 electrons, and dxy + dx²−y² − (dxz + dyz)/2 − dz² is −0.24, with z along the axis of Vzz. These counts move charge from anions to cations, so they compare only between sites with like neighbours, and to about 0.03 electron. A positive imbalance makes Vzz more positive, but uneven p orbitals, which aren't counted, often outweigh it.", "At P, a coarser mesh of k-points may change the gradient by up to a quarter, or by 0.04 × 10²¹ V/m² where it is small."]}, "run_times": {"this_property": ["r²SCAN single point with electric field gradients, 2 runs (17 atoms, spin-polarised): 17 s (7×7×7 k-mesh) and 23 s (9×9×9 k-mesh) on 16 vCPUs (AMD EPYC).", "r²SCAN single point (17 atoms, 7×7×7 k-mesh, spin-polarised): 18 s on 16 vCPUs (AMD EPYC).", "Together these used 15 vCPU-minutes."]}}